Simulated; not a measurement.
{"formula": "Bi2Fe2Al2O9", "space_group": "Pbam", "property": "band gap and magnetic moments under pressure", "method": {"name": "r²SCAN+U (U = 2.5 eV on Fe), from cells of slightly less and more volume with the shape and atoms relaxed, at 0 K", "program": "dft", "known_error": "In our tests of r²SCAN on nine mostly stiff crystals without moments, the gap's dE/d ln V was on average 1.0 eV from the measured one and its dE/dP 7 meV per GPa, though a soft crystal's error per GPa can be many times that, and those tests say nothing of a magnet's slopes."}, "notes": ["The slopes leave out spin–orbit coupling, which can change them.", "The remaining notes are on the crystal's structure and ground state.", "In our tests on oxides, the gap in r²SCAN with a U missed measured ones by 0.5 eV on average, and was about as often too wide as too narrow.", "r²SCAN+U can choose the wrong magnetic order, or give one to a crystal that really has none."], "caution": "Some of these results are doubtful; see the notes after them.", "structure": {"cell": {"a": 7.925, "b": 8.326, "c": 5.906}, "sites": [["Bi", "4g", 0.1827, 0.3218, 0], ["Fe", "4e", 0, 0, 0.2641], ["Al", "4h", 0.1428, 0.6579, 0.5], ["O", "2d", 0, 0.5, 0.5], ["O", "4g", 0.1519, 0.0614, 0], ["O", "4h", 0.146, 0.0901, 0.5], ["O", "8i", 0.1252, 0.7828, 0.2521]], "relaxed_in": "r²SCAN+U (U = 2.5 eV on Fe)", "starting_structure": "a calculated one from the Materials Project"}, "values": {"gap_slope_with_pressure_meV_per_GPa": 4.6, "gap_slope_with_log_volume_eV": -0.46, "least_direct_gap_slope_with_log_volume_eV": -0.6, "log_moment_slope_with_log_volume": 0.03, "hydrostatic_bulk_modulus_GPa": 100}, "ground_state": {"method": "r²SCAN+U", "program": "dft", "energy_above_hull_meV_per_atom": 19, "band_gap_eV": 2.68, "band_gap_with_spin_orbit_eV": 2.61, "magnetic_order": "antiferromagnetic"}, "notes_on_the_results": {"notes": ["With 2% less and more volume (steps of 0.02 in ln V), and the shape and atoms relaxed, in the same magnetic order, the pressure changes by +2.07 and −1.94 GPa, which is a bulk modulus of 100 GPa. Each 1% of volume changes a by 0.43%, b by 0.31% and c by 0.26%.", "The r²SCAN+U gap changes by +7 meV when squeezed and by −12 meV when stretched, so dE/d ln V is −0.46 eV and dE/dP is 4.6 meV per GPa. The two sides differ, so that slope is rough.", "The least direct gap changes by +9 meV when squeezed and by −15 meV when stretched, so its dE/d ln V is −0.60 eV and its dE/dP is 6.0 meV per GPa. The two sides differ, so that slope is rough.", "The integral of the spin density's size, which is 0.62 μB per atom, changes by −0.06% when squeezed and by +0.05% when stretched, so d ln m/d ln V is 0.03.", "A slope of under 1 eV in the volume is within the method's error, so even its sign is unsure.", "The remaining notes are on the crystal's structure and ground state.", "In rougher runs, whose k-points may differ, another magnetic order lies only 0.3 meV per Fe above the one that is given, and has a gap in r²SCAN+U that is about 0.5 eV narrower."]}, "run_times": {"this_property": ["r²SCAN+U relaxation in a fixed cell, 6 runs (30 atoms, 120 k-points, spin-polarised): from 58 s (2 steps) to 2.0 min (5 steps) on 16 vCPUs (AMD EPYC), summing to 9.4 min.", "r²SCAN+U single point with band energies, 3 runs (30 atoms, 120 k-points, bands at 31 k-points, spin-polarised): 46 to 50 s each on 16 vCPUs (AMD EPYC), summing to 2.4 min.", "Together these used 3.2 vCPU-hours."]}}